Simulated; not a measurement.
{"reaction": "NbO(OtBu)3 → NbO(OtBu)2 + OtBu", "what": "Loss of OtBu from tris(tert-butoxo)oxoniobium as a radical, in the gas", "ligands": {"OtBu": "tert-butoxo"}, "about": "Each species is calculated as one uncharged molecule in vacuum, in its lowest form found, whatever its form in a real solid, liquid or vapour. Molecules are chosen to fill series, and some have never been made.", "series": ["Loss of OtBu from MO(OtBu)3 as a radical, in the gas", "Loss of X from Nb(O)X3 as a radical, in the gas"], "method": {"program": "The DFT code, in Gaussian basis sets, with all electrons and scalar relativity (X2C).", "structures": "Shapes, conformers and spins were searched with the learned potential OrbMol-v2. The lowest few of each spin were then relaxed in PBE0-D3(BJ), which also gave the harmonic vibrations. That used x2c-TZVPPall on C and H, and the energies' basis on other atoms.", "energies": "Single points on those structures, each with a search for lower electronic states, in x2c-TZVPPall (quadruple zeta from K on) with added diffuse functions, and with no counterpoise correction. Open shells are unrestricted, and so is a singlet where that lowers it. Each species has the spin that is lowest in ωB97M-V, which is the main method. ωB97M(2) is a double hybrid. Its second-order term can fail badly for a partly filled d shell, above all in the first row.", "CCSD(T)": "On restricted Hartree–Fock orbitals, in x2c-TZVPPall, plus MP2's change on going to x2c-QZVPPall with added diffuse functions. Hf to Hg instead have cc-pwCVTZ-PP and cc-pwCVQZ-PP, with core potentials. The valence is correlated, with any shells just under it, and the rest is frozen. It isn't extrapolated to a complete basis.", "thermal_terms": "An ideal gas at 1 bar, of rigid rotors with PBE0-D3(BJ)'s unscaled harmonic vibrations. The entropy of modes under about 100 cm⁻¹ is damped by Grimme's formula. Only one conformer counts, so entropies and free energies of floppy molecules are rough. All the methods share these terms, and the spin–orbit shift.", "charges_and_bond_orders": "Intrinsic charges and spin populations come from the DFT code's own form of intrinsic atomic orbitals, and bond orders are Wiberg–Mayer indices in similar orbitals.", "spin_orbit_coupling": "Its shift is that of self-consistent two-component PBE0, in a triple-zeta basis with spin–orbit core potentials on heavy atoms. A light degenerate radical has its first-order lowering instead, and a free F, Cl or Br atom has its hydride's shift plus that lowering (an atom's from the DFT code's built-in PBE atom)."}, "check_against_measurements": "This reaction counts as unchecked, as the check had too few cases like it. On 30 measured transition metals' bond enthalpies (nearly all to F, Cl or methyl, and none of them to Zr or Hf), ωB97M-V is off by a mean of 18 kJ/mol (4.8%), and passes the marks that were set beforehand.", "check_of_the_search": "Of 139 random reactions that were searched again, with 2.5 times the effort and other random starts, 0 of 263 species and 2 of 32 saddles came out over 4 kJ/mol lower. The largest fall in a barrier was 41 kJ/mol (13%). The reaction enthalpies moved by a mean of 0.1 kJ/mol (0.04%). That leaves out 1 whose repeat hadn't ended.", "products_less_reactants": {"enthalpy_at_298_K_kJ_per_mol": {"ωB97M-V": 461.0, "PBE0-D3(BJ)": 450.4, "r²SCAN-D4": 451.6, "ωB97M(2)": 468.6, "CCSD(T)": 472.2}, "agreement": "The 5 values agree on its sign. They span 22 kJ/mol, or 5% of ωB97M-V's.", "its_parts_kJ_per_mol": {"ωB97M-V electronic energy": 471.1, "spin–orbit shift": -0.9, "PBE0-D3(BJ) zero-point energy": -10.5, "heating to 298 K": 1.4}, "PBE0-D3(BJ)_entropy_at_298_K_J_per_mol_K": 214, "ωB97M-V_Gibbs_energy_at_1_bar_kJ_per_mol": {"298 K": 397, "500 K": 351, "700 K": 306}, "D3(BJ)_dispersion's_part_of_PBE0's_value_kJ_per_mol": 22.5}, "the_broken_bond_in_PBE0-D3(BJ)": {"ligand": "OtBu", "distances_Å": {"Nb–O": 1.889}, "bond_order": 0.93, "relaxed_force_constant_N_per_m": 374, "ligand's_intrinsic_charge_e": -0.35, "ligand's_Bader_charge_e": -0.58, "electronic_energy_to_part_the_unrelaxed_fragments_kJ_per_mol": 479, "their_relaxation_afterwards_kJ_per_mol": {"the rest": -13, "the ligand": -6}}, "ceilings_on_the_rate": {"method": "A rough ceiling, as no path was searched: the equilibrium constant, times the rate at which the two products would rejoin if every collision of hard spheres 5 Å across did so, and at most kT/h. A barrier to rejoining, a change of spin or the need to line up makes the real rate lower, perhaps by powers of ten. It's the forward rate alone, in the high-pressure limit, so a small molecule at a reactor's pressure can be far slower, and a surface far faster. The rates aren't checked against measurements, and an error of 10 kJ/mol changes one 8-fold at 300 °C. The methods share their entropies, whose error can be tenfold too, and isn't in the spread.", "200 °C": {"log10_of_the_rate_per_s": {"ωB97M-V": -29.8, "PBE0-D3(BJ)": -28.6, "r²SCAN-D4": -28.7, "ωB97M(2)": -30.6, "CCSD(T)": -31.0}, "spread_across_methods_in_powers_of_ten": 2.4, "in_ωB97M-V": {"set_by": "the products' parting", "ΔH_kJ_per_mol": 459, "log10_of_the_prefactor_of_exp(−ΔH/RT)_per_s": 21.0}}, "300 °C": {"log10_of_the_rate_per_s": {"ωB97M-V": -20.9, "PBE0-D3(BJ)": -19.9, "r²SCAN-D4": -20.0, "ωB97M(2)": -21.5, "CCSD(T)": -21.9}, "spread_across_methods_in_powers_of_ten": 2.0, "in_ωB97M-V": {"set_by": "the products' parting", "ΔH_kJ_per_mol": 458, "log10_of_the_prefactor_of_exp(−ΔH/RT)_per_s": 20.9}}, "400 °C": {"log10_of_the_rate_per_s": {"ωB97M-V": -14.6, "PBE0-D3(BJ)": -13.8, "r²SCAN-D4": -13.9, "ωB97M(2)": -15.2, "CCSD(T)": -15.5}, "spread_across_methods_in_powers_of_ten": 1.7, "in_ωB97M-V": {"set_by": "the products' parting", "ΔH_kJ_per_mol": 457, "log10_of_the_prefactor_of_exp(−ΔH/RT)_per_s": 20.9}}}, "species": [{"species": "NbO(OtBu)3", "name": "tris(tert-butoxo)oxoniobium", "formula": "C12H27NbO4", "spin": "singlet", "starts_relaxed": {"by the learned potential": 48, "by DFT, until clearly higher": 2}, "in_PBE0-D3(BJ)": {"bonds_to_the_centre": [{"ligand": "O", "count": 1, "distances_Å": {"Nb–O": 1.706}, "bond_order": 1.9, "relaxed_force_constant_N_per_m": 770, "ligand's_intrinsic_charge_e": -0.64}, {"ligand": "OtBu", "count": 3, "distances_Å": {"Nb–O": 1.888}, "bond_order": 0.93, "relaxed_force_constant_N_per_m": 375, "ligand's_intrinsic_charge_e": -0.35}], "angles_degrees": {"O–Nb–O": [109, 110]}, "centre's_charge_e": {"intrinsic": 1.71, "Bader": 2.72}, "dipole_moment_D": 0.47, "highest_filled_level_eV": -7.82, "orbital_gap_eV": 7.54, "zero_point_energy_kJ_per_mol": 998.4, "entropy_at_298_K_J_per_mol_K": 660, "strongest_harmonic_infrared_bands_[cm⁻¹,km/mol]": [[595, 211], [1009, 1249], [1207, 508], [1390, 138], [3137, 266]], "atoms_Å": "Nb 0.000 0.000 0.000; O 1.024 -0.776 -1.123; C -2.320 -1.037 -2.588; C -2.528 -1.438 -1.136; C -3.985 -1.291 -0.731; C -2.034 -2.856 -0.891; O -1.779 -0.551 -0.310; H -2.643 -0.007 -2.745; H -2.895 -1.684 -3.253; H -1.265 -1.119 -2.856; H -4.619 -1.948 -1.330; H -4.315 -0.261 -0.877; H -4.112 -1.548 0.321; H -2.603 -3.572 -1.487; H -2.146 -3.118 0.162; H -0.980 -2.942 -1.165; C 0.577 2.609 -2.454; C 0.870 2.834 -0.979; C 2.354 2.660 -0.691; C 0.385 4.202 -0.529; O 0.148 1.870 -0.222; H 0.904 1.611 -2.756; H 1.101 3.343 -3.069; H -0.494 2.699 -2.644; H 2.547 2.780 0.377; H 2.684 1.666 -0.998; H 2.944 3.400 -1.234; H 0.570 4.337 0.538; H -0.686 4.300 -0.708; H 0.903 4.994 -1.074; C 1.256 -1.137 3.901; C 1.510 -1.287 2.410; C 2.892 -0.775 2.037; C 1.333 -2.732 1.969; O 0.537 -0.489 1.743; H 0.248 -1.475 4.148; H 1.972 -1.728 4.475; H 1.351 -0.091 4.196; H 2.995 0.274 2.321; H 3.051 -0.865 0.961; H 3.668 -1.348 2.548; H 2.047 -3.382 2.477; H 1.493 -2.821 0.892; H 0.324 -3.077 2.203"}}, {"species": "NbO(OtBu)2", "name": "bis(tert-butoxo)oxoniobium", "formula": "C8H18NbO3", "spin": "doublet", "⟨S²⟩_in_ωB97M-V": 0.753, "starts_relaxed": {"by the learned potential": 32, "by DFT, until clearly higher": 2}, "in_PBE0-D3(BJ)": {"bonds_to_the_centre": [{"ligand": "O", "count": 1, "distances_Å": {"Nb–O": 1.702}, "bond_order": 1.98, "relaxed_force_constant_N_per_m": 773, "ligand's_intrinsic_charge_e": -0.63}, {"ligand": "OtBu", "count": 2, "distances_Å": {"Nb–O": 1.883}, "bond_order": 0.97, "relaxed_force_constant_N_per_m": 380, "ligand's_intrinsic_charge_e": -0.35}], "angles_degrees": {"O–Nb–O": [115, 121]}, "centre's_charge_e": {"intrinsic": 1.33, "Bader": 2.17}, "centre's_intrinsic_spin_population": 1.04, "dipole_moment_D": 2.51, "highest_filled_level_eV": -5.41, "orbital_gap_eV": 3.63, "zero_point_energy_kJ_per_mol": 666.6, "entropy_at_298_K_J_per_mol_K": 552, "strongest_harmonic_infrared_bands_[cm⁻¹,km/mol]": [[982, 227], [1032, 696], [1210, 352], [1391, 92], [3138, 178]], "atoms_Å": "Nb 0.000 0.000 0.000; O -1.649 -0.378 -0.189; C 1.282 -0.754 -3.548; C 0.905 0.612 -2.996; C -0.475 1.030 -3.480; C 1.951 1.652 -3.362; O 0.885 0.516 -1.580; H 2.251 -1.066 -3.156; H 0.534 -1.497 -3.262; H 1.340 -0.726 -4.637; H -1.226 0.305 -3.160; H -0.499 1.097 -4.569; H -0.741 2.005 -3.069; H 1.693 2.618 -2.925; H 2.014 1.769 -4.445; H 2.931 1.353 -2.986; C 1.425 -3.286 1.473; C 0.939 -2.068 2.244; C -0.455 -2.300 2.803; C 1.917 -1.699 3.347; O 0.896 -0.974 1.339; H 0.728 -3.528 0.670; H 1.505 -4.151 2.133; H 2.406 -3.090 1.036; H -1.161 -2.505 1.996; H -0.799 -1.417 3.343; H -0.458 -3.147 3.491; H 1.580 -0.799 3.866; H 2.906 -1.507 2.929; H 1.997 -2.508 4.075"}}, {"species": "OtBu", "name": "tert-butoxyl radical", "formula": "C4H9O", "smiles": "CC(C)(C)[O]", "spin": "doublet", "⟨S²⟩_in_ωB97M-V": 0.754}], "run_times": ["search over shapes, conformers and spins, with the learned potential OrbMol-v2, 3 runs (14 to 44 atoms): 17 to 622 s each on 4 vCPUs (AMD EPYC, Intel Xeon).", "PBE0-D3(BJ) relaxations and vibrations, in the DFT code, 2 runs (30 to 44 atoms): 904 to 1,111 s each on 16 vCPUs (AMD EPYC).", "single points in four functionals, with PBE0's charges and bond orders, in the DFT code, 2 runs (30 to 44 atoms): 368 to 404 s each on 16 vCPUs (AMD EPYC).", "PBE0-D3(BJ) relaxations and vibrations, in the DFT code (14 atoms): 50 s on 4 vCPUs (AMD EPYC).", "single points in four functionals, with PBE0's charges and bond orders, in the DFT code (14 atoms): 85 s on 4 vCPUs (AMD EPYC).", "PBE0 single points without and with spin–orbit coupling, in the DFT code (44 atoms): 56 s on 16 vCPUs (AMD EPYC).", "CCSD(T) in a triple-zeta basis, and MP2 in a quadruple-zeta one, in the DFT code, 2 runs (30 to 44 atoms): 197 to 224 s each on one H200.", "PBE0 single points without and with spin–orbit coupling, in the DFT code (30 atoms): 308 s on 8 vCPUs (AMD EPYC).", "PBE0 single points without and with spin–orbit coupling, in the DFT code (14 atoms): 50 s on 4 vCPUs (AMD EPYC).", "CCSD(T) in a triple-zeta basis, and MP2 in a quadruple-zeta one, in the DFT code (14 atoms): 158 s on 16 vCPUs (AMD EPYC).", "PBE0-D3(BJ) single points of the two unrelaxed fragments, in the DFT code (30 atoms): 30 s on 16 vCPUs (AMD EPYC)."]}